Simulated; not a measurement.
{"formula": "Sr2CoCuP2", "space_group": "P-6m2", "property": "magnetic ground state among collinear orders", "method": {"name": "r²SCAN", "program": "dft", "known_error": "On metals of V to Ni other than oxides and halides in our tests, it told rightly whether a magnet has a net moment or is an antiferromagnet in 82 of 96, made strong magnets' net moments 14% too large on average, and gave moments to 13 of 22 that have no magnetic order. Its competing phases and elements may have used any of our builds. Put on one zero, their energies agreed within 0.13 meV per atom in nine of ten, but about one magnetic run in fifty ended in another state."}, "notes": ["The moments are spins alone, and a site's is that within a sphere whose radius is about 0.4 of its atom's shortest bond.", "r²SCAN puts the magnetic metals Cr, Fe and Co too low in energy beside many of their compounds, so one that has been made can seem unstable, most of all where that element is among its competing phases.", "Plain r²SCAN's moments in the antiferromagnetic metals that we tested were about right where the measured ones are large, but 1 to 2 μB too high where those are about 2 μB or less. Plain r²SCAN also gives moments, small or large, to many metals that have no magnetic order."], "caution": "Some of these results are doubtful; see the notes after them.", "structure": {"cell": {"a": 4.074, "c": 8.673}, "sites": [["Sr", "2g", 0, 0, 0.2527], ["Co", "1c", "1/3", "2/3", 0], ["Cu", "1f", "2/3", "1/3", 0.5], ["P", "1d", "1/3", "2/3", 0.5], ["P", "1e", "2/3", "1/3", 0]], "relaxed_in": "r²SCAN", "starting_structure": "a calculated one from the Open Quantum Materials Database"}, "values": {"magnetic_order": "antiferromagnetic", "kind_of_order_is_decided_in_this_method": true, "net_moment_μB_per_formula_unit": 0.0, "site_moments_μB": {"Co": [1.65, -1.65]}, "list_of_orders_from_another_structure_or_filling": [{"order": "spins opposed in 2/3 of the Co–Co pairs at 3.99 Å, 1/3 at 6.91 Å and half at 8.86 Å", "energy_meV_per_magnetic_atom": -94}, {"order": "the ground state's order (spins opposed in 2/3 of the Co–Co pairs at 3.99 Å, 1/3 at 6.91 Å and all at 8.86 Å)", "energy_meV_per_magnetic_atom": -80}, {"order": "spins opposed in 2/3 of the Co–Co pairs at 3.99 Å, 1/3 at 6.91 Å and none at 8.86 Å", "energy_meV_per_magnetic_atom": -80}, {"order": "spins opposed in 2/3 of the Co–Co pairs at 3.99 Å, 2/3 at 6.91 Å and none at 8.86 Å", "energy_meV_per_magnetic_atom": -40}, {"order": "parallel spins (1.3 μB on Co)", "energy_meV_per_magnetic_atom": 0}]}, "ground_state": {"method": "r²SCAN", "program": "dft", "energy_above_hull_meV_per_atom": 84}, "notes_on_the_results": {"notes": ["By their coarse meshes of k-points, the list's energies can be several meV off.", "The runs in the list of orders had another structure, spin state or filling of the orbitals than the ground state, so their energies don't measure the coupling of its spins.", "Spins are opposed in 2/3 of the Co–Co pairs at 4.07 Å.", "This is the lowest state found from eight collinear starts. The list's distances and energies, per Co, are from rougher runs with fewer k-points, on the structure to which parallel spins first relaxed. With the two compared states relaxed and with the full k-points, this state lies 64 meV per Co below parallel spins. The order that is lowest in the list ends 0.1 meV per Co above this one. The list leaves out further states, from −40 up.", "Parallel spins gain 96 meV per Co by a distortion that changes the crystal's symmetry, to which an opposed order led, and the comparison allows for that.", "In its magnetic order, a distortion strains the crystal by up to 0.2% and shifts atoms by up to 0.07 Å, which is averaged out in the structure that is given.", "The ground state's bands, in r²SCAN, touch or overlap only slightly, and that functional can close a real gap."]}}